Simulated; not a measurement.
{"formula": "RhPd2Pt2", "space_group": "C2/m", "property": "relaxed structure and formation energy", "method": {"name": "r²SCAN", "program": "dft", "known_error": "On alloys and other crystals with few anions or none in our tests, it missed measured formation enthalpies by 0.05 eV per atom and volumes by 1.5% on average. Its competing phases and elements may have used any of our builds. Put on one zero, their energies agreed within 0.13 meV per atom in nine of ten, but about one magnetic run in fifty ended in another state."}, "notes": ["A learned potential took the relaxation's first steps, and DFT finished it. No distortion of lower symmetry was looked for, except any that an order of spins or orbitals brings, so the crystal may be unstable against one.", "The values with spin–orbit coupling rest on a further run, with no atom moved and the spins started along c. All the others leave it out.", "The hull is built from a list of measured and predicted phases of these elements, in the same method. Most of those were relaxed by a learned potential and then loosely by DFT, which in a few left the potential's cell as it was.", "In our tests the cohesive energies of 22 transition metals missed by 0.4 eV per atom on average, and a compound carries its elements' errors in proportion.", "The states at the Fermi level are averaged over about 0.1 eV.", "The formation energy is relative to fcc Rh, fcc Pd (ferromagnetic in r²SCAN, unlike the real metal; the moments lower that metal by about 10 meV per Pd atom) and fcc Pt.", "Our list of phases has no other structure of this formula, so none was compared.", "The magnetic orders were compared without spin–orbit coupling, which is strong on Rh, and can change which is lowest.", "r²SCAN can give a metal moments that are too large, or that the real one lacks, and can choose the wrong order."], "values": {"formation_energy_eV_per_atom": -0.006, "energy_above_hull_meV_per_atom": 28, "cohesive_energy_eV_per_atom": 5.01, "band_gap_eV": 0.0, "states_at_fermi_level_per_eV_per_atom": 1.23, "unenhanced_sommerfeld_coefficient_mJ_per_K2_per_mol_of_atoms": 2.9, "density_g_per_cm3": 15.73, "volume_Å3_per_atom": 14.9, "magnetic_order": "ferromagnetic", "kind_of_order_is_decided_in_this_method": true, "net_moment_μB_per_formula_unit": 2.67, "formation_energy_with_spin_orbit_eV_per_atom": -0.009, "band_gap_with_spin_orbit_eV": 0.0, "states_at_fermi_level_with_spin_orbit_per_eV_per_atom": 1.24, "dimensions_of_bonding": 3, "is_polar": false, "nearest_neighbours_Å": {"Pt–Pt": 2.74, "Pd–Pd": 2.75, "Rh–Pt": 2.76}, "neighbours": {"Rh": "6 Pt at 2.76 Å and 6 Pd at 2.76 Å [cuboctahedron]", "Pd": "3 Pd (2 at 2.75 and 1 at 2.77 Å), 6 Pt (1 at 2.75 and 5 at 2.77 Å) and 3 Rh at 2.76 Å [cuboctahedron]", "Pt": "3 Pt (2 at 2.74 and 1 at 2.80 Å), 6 Pd (1 at 2.75 and 5 at 2.77 Å) and 3 Rh at 2.76 Å [cuboctahedron]"}, "shortest_distances_of_other_pairs_Å": {"Rh–Rh": 3.9}, "lowest_mixture_of_other_formulas": [{"formula": "PdPt", "space_group": "R-3m", "share_of_atoms": 0.467, "formation_energy_eV_per_atom": -0.04, "structure_is_from": "the Materials Project"}, {"formula": "Pd5Pt3", "space_group": "R-3m", "share_of_atoms": 0.267, "formation_energy_eV_per_atom": -0.035, "structure_is_from": "Alexandria"}, {"formula": "Rh3Pt", "space_group": "I4/mmm", "share_of_atoms": 0.267, "formation_energy_eV_per_atom": -0.023, "structure_is_from": "the Materials Project"}], "energy_above_that_mixture_meV_per_atom": 28}, "structure": {"cell": {"a": 8.748, "b": 3.9, "c": 6.182, "beta": 135.04}, "sites": [["Rh", "2a", 0, 0, 0], ["Pd", "4i", 0.3988, 0, 0.5989], ["Pt", "4i", 0.2021, 0, 0.8038]], "relaxed_in": "r²SCAN", "before_relaxation": {"source": "a calculated one from the Alexandria database", "space_group": "C2/m", "cell": {"a": 8.792, "b": 3.929, "c": 6.215, "beta": 134.87}, "sites": [["Rh", "2a", 0, 0, 0], ["Pd", "4i", 0.3991, 0, 0.5988], ["Pt", "4i", 0.2029, 0, 0.8046]]}}, "run_times": {"relaxation_and_ground_state": ["The learned potential PET-MAD, first guess at the structure, which DFT may not use (5 atoms): 16 s on 4 vCPUs (Intel Xeon).", "r²SCAN single point, 11 runs: from 7 s (5 atoms, 384 k-points, light settings) to 27 s (10 atoms, 192 k-points, spin-polarised, light settings) on 4 vCPUs (Intel Xeon), summing to 3.2 min.", "r²SCAN single point, 8 runs (spin-polarised): from 7 s (10 atoms, 192 k-points, light settings) to 39 s (10 atoms, 648 k-points) on 16 vCPUs, summing to 2.2 min.", "r²SCAN relaxation, 3 runs (spin-polarised): from 17 s (5 atoms, 500 k-points, 5 steps) to 23 s (10 atoms, 288 k-points, 5 steps) on 16 vCPUs, summing to 61 s.", "r²SCAN single point with band energies (5 atoms, 1,296 k-points, bands at 807 k-points, spin-polarised): 46 s on 16 vCPUs (Intel Xeon).", "r²SCAN single point with density of states (5 atoms, 300 k-points, 2,400-point k-mesh for the density of states, spin-polarised): 11 s on 16 vCPUs (Intel Xeon).", "r²SCAN+SOC single point with density of states (5 atoms, 300 k-points, 2,400-point k-mesh for the density of states): 25 s on 16 vCPUs (AMD EPYC).", "Together these used 87 vCPU-minutes."]}}